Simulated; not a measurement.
{"formula": "Li2SrUF8", "space_group": "I-4", "property": "electric field gradients and quadrupole couplings", "method": {"name": "r²SCAN+U (U = 1 eV on uranium)", "program": "dft", "known_error": "In our tests on 74 crystals, none a known magnet or with a U, 83 quadrupole couplings lay typically 10% from the measured ones, but small ones can be far off, and in four salts with nearly degenerate d orbitals Fe's Mössbauer splittings were mostly 1.6 to 3 times too large."}, "notes": ["The gradients are for atoms at rest. Vzz is the tensor's principal value of largest size. A coupling is the size of eQVzz/h, for the isotope's tabulated quadrupole moment Q (Stone, IAEA, INDC(NDS)-0833, 2021). A site's number counts its element's sites in the structure's order.", "Spin–orbit coupling is left out, which can move the gradients at and beside U. In our tests it moved some heavy elements' by next to nothing, and Bi's in Bi₂Se₃ by over half.", "The remaining notes are on the crystal's structure and ground state.", "The ground state's moments on uranium are the spins alone, without the orbital moments that spin–orbit coupling brings. The real moments on uranium, and their order, may be quite different, or they may vanish.", "In our tests on UO₂, CeO₂ and CeF₃, the gap in r²SCAN+U was about 1 to 3 eV too narrow (against the measured gaps in Chen and Kaltsoyannis, J. Phys. Chem. C 126, 11426, 2022; Lukens et al., Chemical Science, 2023; and Itoh et al., Journal of Luminescence, 2009).", "With spin–orbit coupling a gap in r²SCAN+U is usually too narrow, so it needn't be nearer the real one than the gap without.", "r²SCAN+U can choose the wrong magnetic order, or give one to a crystal that really has none."], "caution": "The crystal's structure or ground state is in some doubt; see the notes after the results.", "structure": {"cell": {"a": 5.276, "c": 11.419}, "sites": [["Li", "2a", 0, 0, 0], ["Li", "2c", 0, 0.5, 0.25], ["Sr", "2b", 0, 0, 0.5], ["U", "2d", 0, 0.5, 0.75], ["F", "8g", 0.1416, 0.2716, 0.9123], ["F", "8g", 0.1658, 0.7788, 0.3205]], "relaxed_in": "r²SCAN+U (U = 1 eV on uranium)", "starting_structure": "a calculated one from the Alexandria database"}, "values": {"sites": {"Li1": {"Vzz_1e21_V_per_m2": 0.035, "asymmetry": 0.41, "Vzz_axis": "at 73° to its shortest bond (to F)", "isotope": "7Li", "quadrupole_coupling_size_MHz": 0.034, "highest_NQR_line_MHz": 0.018}, "Li2": {"Vzz_1e21_V_per_m2": 0.144, "asymmetry": 0.1, "Vzz_axis": "along c", "isotope": "7Li", "quadrupole_coupling_size_MHz": 0.139, "highest_NQR_line_MHz": 0.07}, "Sr": {"Vzz_1e21_V_per_m2": -3.04, "asymmetry": 0.06, "isotope": "87Sr", "quadrupole_coupling_size_MHz": 22.4, "highest_NQR_line_MHz": 3.73}, "U": {"Vzz_1e21_V_per_m2": null}, "F1": {"Vzz_1e21_V_per_m2": 3.66, "asymmetry": 0.67}, "F2": {"Vzz_1e21_V_per_m2": 3.47, "asymmetry": 0.76}}}, "ground_state": {"method": "r²SCAN+U", "program": "dft", "energy_above_hull_meV_per_atom": 5, "magnetic_order": "ferromagnetic", "kind_of_order_is_decided_in_this_method": false}, "notes_on_the_results": {"notes": ["In 10²¹ V/m², Vzz comes out as −31.3 (asymmetry 0.09) at U. That isn't given as a value, since the f shell may be partly filled, and this calculation can't be relied on for which of its orbitals are filled.", "The gradients are those of the magnetic state, whose order, uneven filling of the orbitals or slight distortion can give a site a gradient or an asymmetry that the structure's symmetry forbids. Where it makes a site's atoms differ, the largest is given. Vzz runs from +2.87 to +3.47 at F2. An NQR line leaves out the hyperfine field of that order, which would split it.", "The remaining notes are on the crystal's structure and ground state.", "The magnetic order is undecided, since the lowest states are too close to rank with confidence.", "An order of the f orbitals strains the crystal by up to 0.4% and shifts atoms by up to 0.03 Å, which is averaged out in the structure that is given.", "The electrons with a U may settle in several states, and this is the lowest that a search found in this cell."]}, "run_times": {"this_property": ["r²SCAN+U single point with electric field gradients (12 atoms, 300 k-points, spin-polarised): 75 s on 16 vCPUs (Intel Xeon)."]}}